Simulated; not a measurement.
{"formula": "Cs2CuNbSe4", "space_group": "Fddd", "property": "the band gap in the modified Becke–Johnson potential, a semilocal stand-in for a hybrid", "method": {"name": "the mBJ potential, starting from the crystal as relaxed in r²SCAN+rVV10", "program": "VASP 6.6.1", "run_in": "mBJ", "in_general": "Tran and Blaha's potential (2009) is made for gaps. It is self-consistent on the ground state's structure and magnetic order, without spin–orbit coupling. In our tests against measured gaps, it erred by 0.2 eV without bias for 29 common s–p semiconductors, where r²SCAN was 0.55 too low. mBJ averaged 0.7 too low for wide-gap insulators, 0.4 for empty d shells and 1.3 for copper(I). Open d shells can be far off. VASP gives the potential and its levels, and our own scripts find the band edges.", "caveats": ["The authors of mBJ fitted its two parameters to the measured band gaps of 23 solids, and this crystal may have been among them."]}, "values": {"band_gap_in_mBJ_in_eV": 1.91, "excess_of_the_least_direct_gap_over_the_band_gap_in_mBJ_in_eV": 0.28}, "structure": {"origin_choice": 2, "cell": {"a": 5.773, "b": 14.454, "c": 25.259}, "sites": [["Cs", "16g", 0.125, 0.125, 0.4461], ["Cu", "8a", 0.125, 0.125, 0.125], ["Nb", "8b", 0.125, 0.125, 0.625], ["Se", "32h", 0.1219, 0.2796, 0.9295]], "relaxed_in": "r²SCAN+rVV10", "starting_structure": "a measured one from the Crystallography Open Database"}, "notes_on_the_results": {"notes": ["Band gap in mBJ, by VASP, on the structure that r²SCAN+rVV10 gave: 1.91 eV, indirect, from a point near k = (0.55, 0, 0) to a point near k = (0, 0, 0.5). The least direct gap is 2.20 eV, at a point near k = (0.6, 0, 0). Here k is in the reciprocal axes of the conventional cell.", "The potential's strength c, which follows from the cell's mean of |∇ρ|/ρ, is 1.28. Becke and Johnson's own potential has c = 1.", "Band gap in r²SCAN+rVV10 itself, by our DFT code in the ground state: 1.87 eV, indirect, from a point near k = (0.57, 0.08, 0.08) to Γ."]}, "run_times": {"this_calculation": ["VASP, mBJ ground state and band-edge search (16 atoms, 20 k-points): 11 min on 16 vCPUs (AMD EPYC)."]}}